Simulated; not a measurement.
{"formula": "Mg4PdPt2", "space_group": "R-3m", "property": "plasma frequency and Fermi velocity", "method": {"name": "r²SCAN", "program": "The DFT code and BoltzTraP2 26.3.1", "known_error": "In our tests on 28 metals, its plasma frequencies missed the measured ones by 13% in the median and were mostly too high, most of all in the magnets Fe and FeSn, at 1.7 and 2.6 times the measured."}, "notes": ["BoltzTraP2 interpolated the bands from 512 irreducible k-points. The sums over the Fermi surface are at 300 K, without spin–orbit coupling. The plasma frequency is Drude's, unscreened. All electrons are taken to have one mean free path λ, which isn't calculated. Correlations that make electrons heavier are left out."], "values": {"plasma_frequency_eV": 5.49, "rms_fermi_velocity_1e5_m_per_s": 8.31, "resistivity_times_mean_free_path_1e-16_ohm_m2": 14.2, "lowest_plasma_frequency_eV": 5.06, "highest_plasma_frequency_eV": 5.69, "resistivity_times_mean_free_path_along_best_axis_1e-16_ohm_m2": 13.3, "resistivity_times_mean_free_path_along_worst_axis_1e-16_ohm_m2": 16.5}, "structure": {"cell": {"a": 4.453, "c": 21.351}, "sites": [["Mg", "6c", 0, 0, 0.1286], ["Mg", "6c", 0, 0, 0.3814], ["Pd", "3a", 0, 0, 0], ["Pt", "6c", 0, 0, 0.254]], "relaxed_in": "r²SCAN", "starting_structure": "a calculated one from the Alexandria database"}, "ground_state": {"method": "r²SCAN", "program": "dft", "energy_above_hull_meV_per_atom": 20, "magnetic_order": "none"}, "notes_on_the_results": {"notes": ["The plasma frequency is 5.69 eV in the ab plane and 5.06 along c, with a root mean square of 5.49. On their own k-mesh, these sums have 0.29 states per eV and atom at the Fermi level.", "The resistivity times λ is 13.3 × 10⁻¹⁶ Ω m² in the ab plane and 16.5 along c, with a harmonic mean of 14.2."]}, "run_times": {"this_property": ["r²SCAN single point with band energies, 2 runs (7 atoms, 392 k-points): 15 s (bands at 88 k-points) and 18 s (bands at 169 k-points) on 4 vCPUs (AMD EPYC).", "r²SCAN single point with band energies, 3 runs (7 atoms, 392 k-points): from 8 s to 15 s (both of those: bands at 320 k-points) on 16 vCPUs, summing to 34 s.", "BoltzTraP2, band interpolation and Boltzmann transport, 3 runs (7 atoms, 4 bands): from 15 s (169 irreducible k-points) to 18 s (88 irreducible k-points) on 4 vCPUs (AMD EPYC), summing to 50 s.", "Together these used 15 vCPU-minutes."]}}